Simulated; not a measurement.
{"formula": "C12H11Cl3N3Ru", "space_group": "P-1", "property": "Mössbauer parameters", "of": {"nucleus": "99Ru"}, "method": {"name": "r²SCAN+rVV10", "program": "dft", "known_error": "In our tests its isomer shifts missed 11 measured ones by 0.06 mm/s on average, of a range of 1.9."}, "notes": ["The parameters are for atoms at rest. Velocities are for the γ ray of 89.4 keV. The coupling is eQVzz, for the excited level's tabulated quadrupole moment Q of +231 mb (Stone, IAEA, INDC(NDS)-0833, 2021).", "The hyperfine field rests on the calculated magnetic order, leaves out its orbital and dipolar parts, which can be as large, and isn't given as a value. In our tests on two oxides, with parallel spins, it was 0.9 and 2.9 times the measured one.", "The isomer shift is against Ru metal, from the density at the nucleus by a straight line that is fitted to the measured shifts of 11 sites. Four of those are complex ions, which we calculated in salts of our own choice. We haven't compared this nucleus's calculated couplings with measured ones.", "The gradients are those of the magnetic state, whose order, uneven filling of the orbitals or slight distortion can give a site a gradient or an asymmetry that the structure's symmetry forbids.", "The gradient at Ru depends on how its open d shell is filled, which spin–orbit coupling, left out here, can change. In our tests on four salts of Fe with nearly degenerate d orbitals, the splittings were mostly 1.6 to 3 times too large.", "The remaining notes are on the crystal's structure and ground state.", "Without a U, the gap in r²SCAN+rVV10 of a compound with moments on an open d shell can be several times too narrow.", "r²SCAN+rVV10 can choose the wrong magnetic order, or give one to a crystal that really has none."], "caution": "The crystal's structure or ground state is in some doubt; see the notes after the results.", "structure": {"cell": {"a": 6.843, "b": 7.954, "c": 12.602, "alpha": 87.04, "beta": 88.87, "gamma": 88.97}, "sites": [["Ru", "2i", 0.1809, 0.362, 0.27], ["C", "2i", -0.0051, 0.8607, 0.1874], ["C", "2i", 0.0919, 0.7062, 0.1992], ["C", "2i", 0.1227, 0.8238, 0.575], ["C", "2i", 0.1467, 0.3925, 0.6793], ["C", "2i", 0.1771, 0.1124, 0.7558], ["C", "2i", 0.2487, 0.2407, 0.6876], ["C", "2i", 0.2692, 0.8902, 0.5016], ["C", "2i", 0.2799, 0.6683, 0.1493], ["C", "2i", 0.3506, 0.4131, 0.9196], ["C", "2i", 0.3799, 0.7815, 0.0812], ["C", "2i", 0.4341, 0.2606, 0.9548], ["C", "2i", 0.4587, 0.5225, 0.854], ["N", "2i", 0.0082, 0.7674, 0.6342], ["N", "2i", 0.0191, 0.5813, 0.2653], ["N", "2i", 0.3583, 0.5149, 0.1779], ["H", "2i", 0.0542, 0.9615, 0.1364], ["H", "2i", 0.1978, 0.4955, 0.6275], ["H", "2i", 0.2046, 0.45, 0.9445], ["H", "2i", 0.2542, -0.0074, 0.7652], ["H", "2i", 0.2417, 0.8503, 0.4217], ["H", "2i", 0.2669, 0.0276, 0.4993], ["H", "2i", 0.3116, 0.9007, 0.0576], ["H", "2i", 0.3837, 0.2273, 0.6424], ["H", "2i", 0.3541, 0.1777, 1.0102], ["H", "2i", 0.4121, 0.8414, 0.5272], ["H", "2i", 0.4015, 0.6448, 0.827], ["Cl", "2i", 0.0083, 0.2863, 0.1192], ["Cl", "2i", 0.334, 0.451, 0.4195], ["Cl", "2i", 0.3843, 0.1173, 0.2623]], "relaxed_in": "r²SCAN+rVV10", "starting_structure": "a measured one from the Crystallography Open Database"}, "values": {"sites": {"Ru": {"isomer_shift_mm_per_s": -0.4, "quadrupole_coupling_mm_per_s": -1.87, "Vzz_1e21_V_per_m2": -24.2, "asymmetry": 0.32, "Vzz_axis": "towards a neighbouring N", "contact_hyperfine_field_T": null}}}, "ground_state": {"method": "r²SCAN+rVV10", "program": "dft", "energy_above_hull_meV_per_atom": 242, "magnetic_order": "ferromagnetic", "kind_of_order_is_decided_in_this_method": false}, "notes_on_the_results": {"notes": ["At Ru the calculation gives a contact hyperfine field of −17.4 T, counted as positive along the crystal's net spin moment.", "By Löwdin's projections, Ru's d orbitals hold 6.66 electrons, and dxy + dx²−y² − (dxz + dyz)/2 − dz² is −0.46, with z along the axis of Vzz. These counts move charge from anions to cations, so they compare only between sites with like neighbours, and to about 0.03 electron. A positive imbalance makes Vzz more positive, but uneven p orbitals, which aren't counted, often outweigh it.", "The remaining notes are on the crystal's structure and ground state.", "Its volume ends 5% smaller than in the measured structure from which it began. The calculation leaves out thermal and zero-point expansion.", "The magnetic order is undecided, since the lowest states are too close to rank with confidence.", "The ground state leaves out spin–orbit coupling, which is strong on Ru, and can change or remove the moments, and with them the order and any gap."]}, "run_times": {"this_property": ["r²SCAN+rVV10 single point with electric field gradients (60 atoms, 60 k-points, spin-polarised): 94 s on 16 vCPUs (AMD EPYC).", "r²SCAN+rVV10 single point (60 atoms, 60 k-points, spin-polarised): 1.9 min on 16 vCPUs (AMD EPYC).", "Together these used 55 vCPU-minutes."]}}